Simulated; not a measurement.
{"formula": "Sc8Ru2Al", "space_group": "Imm2", "property": "electric field gradients and quadrupole couplings", "method": {"name": "r²SCAN", "program": "dft", "known_error": "In our tests on 74 crystals, 83 quadrupole couplings of various elements lay typically 10% from the measured ones, and within 25% four times in five, though small ones can be far off."}, "notes": ["The gradients are for atoms at rest. Vzz is the tensor's principal value of largest size. A coupling is the size of eQVzz/h, for the isotope's tabulated quadrupole moment Q (Stone, IAEA, INDC(NDS)-0833, 2021). A site's number counts its element's sites in the structure's order."], "caution": "Some of these results are doubtful; see the notes after them.", "structure": {"cell": {"a": 4.864, "b": 14.676, "c": 6.434}, "sites": [["Sc", "2a", 0, 0, 0], ["Sc", "2b", 0, 0.5, 0.2285], ["Sc", "4d", 0, 0.1691, 0.646], ["Sc", "4d", 0, 0.2083, 0.1111], ["Sc", "4d", 0, 0.3884, 0.7876], ["Ru", "4d", 0, 0.3301, 0.4108], ["Al", "2a", 0, 0, 0.4339]], "relaxed_in": "r²SCAN", "starting_structure": "a calculated one from the Alexandria database"}, "values": {"sites": {"Sc1": {"Vzz_1e21_V_per_m2": -1.91, "asymmetry": 0.09, "isotope": "45Sc", "quadrupole_coupling_size_MHz": 10.1, "highest_NQR_line_MHz": 2.17}, "Sc2": {"Vzz_1e21_V_per_m2": -4.37, "asymmetry": 0.16, "isotope": "45Sc", "quadrupole_coupling_size_MHz": 23.3, "highest_NQR_line_MHz": 4.97}, "Sc3": {"Vzz_1e21_V_per_m2": -2.08, "asymmetry": 0.47, "isotope": "45Sc", "quadrupole_coupling_size_MHz": 11.1, "highest_NQR_line_MHz": 2.31}, "Sc4": {"Vzz_1e21_V_per_m2": 3.63, "asymmetry": 0.01, "isotope": "45Sc", "quadrupole_coupling_size_MHz": 19.3, "highest_NQR_line_MHz": 4.13}, "Sc5": {"Vzz_1e21_V_per_m2": -2.47, "asymmetry": 0.13, "isotope": "45Sc", "quadrupole_coupling_size_MHz": 13.1, "highest_NQR_line_MHz": 2.81}, "Ru": {"Vzz_1e21_V_per_m2": 7.77, "asymmetry": 0.7, "isotope": "101Ru", "quadrupole_coupling_size_MHz": 86.4, "highest_NQR_line_MHz": 24.0}, "Al": {"Vzz_1e21_V_per_m2": -0.86, "asymmetry": 0.78, "Vzz_axis": "along a", "isotope": "27Al", "quadrupole_coupling_size_MHz": 3.07, "highest_NQR_line_MHz": 0.841}}}, "ground_state": {"method": "r²SCAN", "program": "dft", "energy_above_hull_meV_per_atom": 44, "magnetic_order": "none"}, "notes_on_the_results": {"notes": ["By Löwdin's projections, Al's p orbital along the axis of Vzz holds 1.05 electrons, and the two across it 0.99 each on average. These counts move charge from anions to cations, so they compare only between sites with like neighbours, and to about 0.03 electron. In our tests an imbalance of under 0.2 electron followed the gradient poorly.", "At Sc1, Sc2, Sc3, Sc4, Sc5 and Ru, a coarser mesh of k-points may change the gradient by up to a quarter, or by 0.04 × 10²¹ V/m² where it is small."]}, "run_times": {"this_property": ["r²SCAN single point with electric field gradients, 2 runs (11 atoms): 11 s (432 k-points) and 26 s (960 k-points) on 16 vCPUs (AMD EPYC).", "r²SCAN single point (11 atoms, 432 k-points): 20 s on 16 vCPUs (AMD EPYC).", "Together these used 15 vCPU-minutes."]}}